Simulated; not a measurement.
{"formula": "Sr2ZnSbO6", "space_group": "I4/m", "property": "magnetic ordering temperature, exchange couplings and magnons", "method": {"name": "r²SCAN linear response, with a classical Monte Carlo", "program": "The DFT code and UppASD 6.0.2", "known_error": "Our tests had too few crystals with such spins to give its error, but a weak ferromagnet's temperature can be over ten times too high."}, "notes": ["These values belong to the calculated collinear order, which may well not be the real one, and another order would have others.", "The spins are turned slightly, with all the electrons free to relax, and the energy is mapped on E = −Σ J e·e over pairs of unit vectors, so a positive J favours parallel spins.", "The response is on a k-mesh of 729 points, with 112 empty bands and a smearing of 0.1 eV.", "The Curie–Weiss temperature is much rougher than an ordering temperature, and can have the wrong sign where couplings compete.", "An element's sites are numbered as they come in the structure.", "The values leave out spin–orbit coupling.", "The remaining notes are on the crystal's structure and ground state.", "r²SCAN can give a metal moments that are too large, or that the real one lacks, and can choose the wrong order."], "caution": "Some of these results are doubtful; see the notes after them.", "structure": {"cell": {"a": 5.611, "c": 8.061}, "sites": [["Sr", "4d", 0, 0.5, 0.25], ["Zn", "2a", 0, 0, 0], ["Sb", "2b", 0, 0, 0.5], ["O", "4e", 0, 0, 0.2552], ["O", "8h", 0.2164, 0.2925, 0]], "relaxed_in": "r²SCAN", "starting_structure": "a calculated one from the Open Quantum Materials Database"}, "values": {"curie_temperature_K": null}, "ground_state": {"method": "r²SCAN", "program": "dft", "energy_above_hull_meV_per_atom": 67, "magnetic_order": "ferromagnetic"}, "notes_on_the_results": {"notes": ["None of the figures below is given as a value, since its spins lie on molecules or small clusters, whose atoms turn together, and the model takes each atom for a spin of its own.", "An oxide or a halide without a gap is often a false metal, whose couplings can be far from the real crystal's.", "In this calculation it is a metal. Its spins are Zn 0.12, O1 0.15 and O2 0.14 μB, with what they induce around them.", "The chief couplings in meV, each with the first atom's number of such neighbours: Zn–O2 +7.14 (4 at 2.04 Å); Zn–O1 +4.14 (2 at 2.06 Å); O2–O2 +3.21 (2 at 2.79 Å), +1.18 (2 at 2.89 Å), +5.93 (1 at 3.94 Å), +3.49 (1 at 4.08 Å), +1.02 (2 at 4.08 Å); O1–O2 +3.28 (4 at 2.79 Å), +2.61 (4 at 2.90 Å). They are chosen by strength, number and nearness, and the strongest left out is O1–O1 +6.29 (1 at 3.95 Å).", "All of one atom's couplings add up to: Zn +54.0, O1 +44.3, O2 +43.0 meV. The model fades them out between 7 and 14 Å, and each sum is of the faded ones, though the chief couplings are given whole. Couplings that aren't listed change these sums markedly.", "In the model this order is stable against every small turn, so no spiral, canting or other order lies lower.", "In a classical Monte Carlo (UppASD) it orders at 141 K, against 175 K in mean field. Moments this small change their size as they turn, which the model leaves out, so the temperatures may be wrong by a factor of two or more. The Curie–Weiss temperature is +171 K.", "Magnons, by UppASD's linear spin-wave theory without anisotropy: their band is 1100 meV wide, and the stiffness D of ħω = Dq² is 1230 meV Å². That is an exchange stiffness A of 3.8 pJ/m. The higher magnons would be broadened by the electrons' spin flips. The model holds these small moments at a fixed size, so its magnons may be far off.", "The remaining notes are on the crystal's structure and ground state.", "The crystal's carriers and moments are those of holes in its anions' p bands. A functional without exact exchange spreads such holes too far, and so can a hybrid on the same symmetric structure. A real crystal would probably trap them, on single anions or in bonds between two, and not be a magnetic metal."]}, "run_times": {"this_property": ["r²SCAN single point (10 atoms, 5×5×5 k-mesh, spin-polarised, light settings): 12 s on 4 vCPUs (Intel Xeon).", "r²SCAN single point with exchange couplings (10 atoms, 9×9×9 k-mesh, spin-polarised): 19 min on 16 vCPUs (AMD EPYC).", "UppASD, classical Heisenberg Monte Carlo temperature scan with the model's ground state and spin waves (7 spins and 2,213 couplings per cell, supercells of some thousands of spins): 46 s on 16 vCPUs (AMD EPYC).", "Together these used 5.2 vCPU-hours."]}}